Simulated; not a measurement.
{"what": "Modifying a surface, as before an etch: added HF, on a rearranged form of amorphous Al₂O₃ with F", "coverage": "6 HF molecules in the cell, which is 5.4 per nm²", "series": "The coverage changes, through 1, 2, 4, 6 and 8 in the cell.", "method": "Plane-wave PAW DFT in our DFT code, with a smooth cutoff centred on 570 eV, a Γ-centred 2×2 mesh, a dipole correction, and Gaussian smearing of 0.02 eV, extrapolated to zero. Slabs and gases were relaxed in r²SCAN+rVV10. RPBE, rev-vdW-DF2 and HSE06 are single points on the r²SCAN+rVV10 structures and lattice, and of those only rev-vdW-DF2 has dispersion. The cell keeps the untreated lattice, so a modified layer can be strained. Energies have no zero-point, thermal or spin–orbit terms, and none is a barrier. Each slab's energy had a search for lower electronic states, spin-polarised ones included (a lighter one in HSE06). Each gas is the lowest of a few shapes, in each functional's own lowest spin, which needn't be the measured ground state.", "starting_surface": "Al₃₆F₈H₆O₅₃, over 110.9 Å². The slab was cut from a glass that the learned potential PET-MAD-S 1.6 quenched from the melt, and that r²SCAN+rVV10 relaxed to zero stress. Its lower part is held, and carries three split water molecules. That potential placed the water, and annealed the slab, and r²SCAN+rVV10 then chose among several forms. The top's F atoms took the places of the hydroxyls from four split water molecules. This is one patch of 1.1 nm² of one glass, whose sites differ from each other and from other patches'. All that, and any count in its name, describes the surface as it was first made. A further search with nothing added, on learned potentials and then in DFT, found a rearranged form, which is the start here. Its energy against the first, in eV a cell, is -1.16 in r²SCAN+rVV10, -1.45 in RPBE and -1.20 in rev-vdW-DF2. Back bonds broken: 5 Al–O and 3 Al–F. New ones: 3 Al–F and 3 Al–O. Some F has gone into the slab, down to 3.7 Å under the first form's top cation. Atoms other than H, N, O, S and halogens that lie over 1.2 Å from the first places that they best match: 1 Al (up to 1.8 Å; 1 lifted, by up to 1.6). A real surface needn't have this form.", "search": "Basin hopping with short anneals, on the learned potentials PET-MAD-XS and PET-MAD-S (1.6), which have no spin, tried 10,438 structures, with the added atoms on the surface, in its bonds and beneath it. From the lowest, 400 more were tried on another learned potential. The lowest from a search that began on the surface as it was first made was a start and a candidate too. The lowest structures at a neighbouring coverage (after a further search) were also tried here, first on a learned potential. The structure shown was missed by this coverage's own search, and found by a further search from a neighbouring coverage's lowest. The surface's own atoms could move, but none was added or lost. A structure didn't count if a molecule had come off (but for a hydride that hydrogen bonds hold), if two like added atoms had bonded, if one lay among the held atoms, or if it stood over 6 Å above the starting top. DFT calculated 25 of them and relaxed 17, with PET-MAD-S choosing the optimiser's steps. The lowest in this cell needn't be the real surface's form, nor one that it can reach.", "known_errors": "This surface's values haven't been checked against measurements. On elemental metals, r²SCAN+rVV10 overbound 14 measured adatoms by a mean 12% of their bonds (0.41 eV), and RPBE erred by 5%. Against nine measured enthalpies of reactions among main-group gases, the bare electronic energies were off by a mean 2% (0.16 eV) in r²SCAN+rVV10, 8% in RPBE, 5% in rev-vdW-DF2 and 2% in HSE06. Against four of tungsten's fluorides, which also lack spin–orbit coupling, r²SCAN+rVV10 overbound by a mean 7% (0.9 eV). Removal energies haven't been checked against measurements, and aren't etch rates. They can jump by several eV between coverages, with how well the hole heals. Of about 1,600 whose remaining atoms another calculation also reached, a fifth were over 10% lower with the rest in its lowest known form. RPBE's removal energies can be far below the others'. In one test each on Si, TiN and HfO₂, relaxing the slabs in RPBE at its own volume raised them by 1, 5 and 19% (up to 0.65 eV), which closed under a fifth of that difference. A second search, twice as hard and from another seed, ended over 0.05 eV a cell above or below the first in 3 of 78 plain overlayers, and in 33 of 76 rebuilt layers. Those 33 differed by a median 3% of the mean reaction energy (0.04 eV), and four by over 10%. On the same structures and one k-point, VASP differed from our DFT code by a mean 0.7% in both 173 reaction energies (0.01 eV) and 100 removal energies (0.03 eV). Lower structures can still have been missed. A rebuilt layer's shift of levels depends on the structure that its search ended in, which all the methods share. In 76 such layers a second search moved it by a mean 22% (0.24 eV) in r²SCAN+rVV10, and by up to 2 eV, with a change of sign. It moved 78 plain overlayers' shifts by a mean 4%, and seven of those by 0.05 to 0.5 eV.", "lowest_structure_in_r²SCAN+rVV10": "Back bonds broken in the cell: 7. Added atoms that lie beneath a neighbour, other than H on N, O or a halogen: 3. Atoms other than H, N, O, S and halogens that lie over 1.2 Å from the starting places that they best match: 3 Al (up to 3.4 Å). Still whole: 0 of the 6 HF. New bonds among the surface's own atoms: 4 Al–O. Formed, and still on the surface: 1 H₂O (1 bonded to an atom of the surface).", "reaction_energies_eV (negative is downhill)": [{"reaction": "HF(g) → HF(surface, split or whole)", "mean_from_the_starting_surface": {"r²SCAN+rVV10": -1.5, "RPBE": -0.78, "rev-vdW-DF2": -1.25, "HSE06": -1.2}, "methods_on_its_sign": "they agree", "mean_from_4_to_6_in_the_cell": {"r²SCAN+rVV10": -1.53, "RPBE": -0.56, "rev-vdW-DF2": -1.22, "HSE06": -1.1}}], "taking_off_an_atom": {"about": "The energy to take one atom of the surface into the gas, alone or with ligands from within 5 Å. PET-MAD-S ranked up to 12 unlike atoms that have enough within that reach, mostly with only their own and the nearest others, and DFT relaxed what the easiest of those left behind. That had no further search, so each value is an upper bound on its reaction's energy in this cell. A lone atom was taken from a modified site. Bonds and moves are net changes, since a like atom can drop into the hole. Only these products were tried.", "from_this_surface": [{"leaves_as": "AlF₃(g)", "its_unpaired_electrons_in_r²SCAN+rVV10": 0, "energy_eV": {"r²SCAN+rVV10": 3.89, "RPBE": 2.42, "rev-vdW-DF2": 3.34, "HSE06": 3.22}, "methods_on_the_sign": "they agree", "bonds_cut": {"Al–O": 1, "Al–F": 3}, "its_ligands": "It had 3 of its 3 ligands already.", "atoms_tried": 7, "largest_move_of_the_rest_Å": 1.22}, {"leaves_as": "H₂O(g)", "its_unpaired_electrons_in_r²SCAN+rVV10": 0, "energy_eV": {"r²SCAN+rVV10": 1.29, "RPBE": 0.71, "rev-vdW-DF2": 1.13, "HSE06": 1.03}, "methods_on_the_sign": "they agree", "bonds_cut": {"Al–O": 1}, "its_ligands": "It had 2 of its 2 ligands already.", "atoms_tried": 11, "largest_move_of_the_rest_Å": 0.27}]}, "the_modified_layer": {"about": "All in r²SCAN+rVV10, as means over each group. For the surface's own atoms, two numbers are the values before and after the modification. Bonds are judged by distance. A back bond joins two of the starting surface's atoms, other than H and terminal groups, and counts as broken once it's 25% longer or another atom has gone into it. ICOHP (more negative for a stronger covalent bond, and not a bond energy) and the bond order ICOBI come from our DFT code's own, still provisional projection, and compare only between bonds of the same elements. Bader's charges are left out where their basins are in doubt. Löwdin's depend on the projection, and show only trends. The starting surface already has atoms like the added ones, so which count as added, here and in the structure, goes only by matching their places, and differs from the net change. That also counts any contact that has only slipped across our limit for a bond, with hardly a move.", "added_atoms": [{"atoms": "3 F, bonded to 2 Al, with at least one of those over 0.6 Å above it", "height_over_those_Å": -0.05, "Bader_charge_e": -0.91, "Löwdin_charge_e": -0.48, "F–Al": {"length_Å": 1.855, "ICOHP_eV": -4.66, "ICOBI": 0.33}}, {"atoms": "2 F, bonded to 1 Al", "height_over_those_Å": 1.07, "Bader_charge_e": -0.87, "Löwdin_charge_e": -0.56, "F–Al": {"length_Å": 1.689, "range_Å": [1.65, 1.72], "ICOHP_eV": -7.28, "ICOBI": 0.59}}, {"atoms": "1 F, bonded to 2 Al", "height_over_those_Å": 1.25, "Bader_charge_e": -0.89, "Löwdin_charge_e": -0.49, "F–Al": {"length_Å": 1.902, "range_Å": [1.84, 1.97], "ICOHP_eV": -4.29, "ICOBI": 0.32}}, {"atoms": "6 H, bonded to 1 O", "height_over_those_Å": 0.58, "Bader_charge_e": 0.64, "Löwdin_charge_e": 0.43, "H–O": {"length_Å": 0.977, "range_Å": [0.96, 1.01], "ICOHP_eV": -9.12, "ICOBI": 0.75}}], "net_change_in_the_count_of_F_atoms, by_their_bonds_to_atoms_other_than_H": {"F with 2": 6}, "lowest_and_highest_added_atom_over_the_starting_top_Å": [-4.67, 0.51], "mean_distance_to_the_nearest_like_added_atom_Å": {"H": 2.66, "F": 3.13}, "the_surface's_atoms": [{"atoms": "5 Al, bonded to 1 F of the added atoms", "rise_Å": -0.15, "Bader_charge_e": [2.59, 2.61], "change_of_Löwdin_charge_e": -0.02, "back_bonds_an_atom": {"before": 3.8, "kept": 3.4, "broken": 0.4, "new": {"O": 0.4}}, "kept_back_bonds": {"to": "F, O", "length_Å": [1.807, 1.847], "ICOHP_eV": [-5.72, -5.39], "ICOBI": [0.528, 0.482]}}, {"atoms": "1 Al, bonded to 2 F of the added atoms", "rise_Å": 1.31, "Bader_charge_e": [2.59, 2.62], "change_of_Löwdin_charge_e": 0.09, "back_bonds_an_atom": {"before": 3.0, "kept": 1.0, "broken": 2.0}, "kept_back_bonds": {"to": "O", "length_Å": [1.847, 1.794], "ICOHP_eV": [-5.36, -5.3], "ICOBI": [0.522, 0.494]}}, {"atoms": "1 Al, bonded to 3 F of the added atoms", "rise_Å": 0.82, "Bader_charge_e": [2.59, 2.64], "change_of_Löwdin_charge_e": 0.04, "back_bonds_an_atom": {"before": 4.0, "kept": 1.0, "broken": 3.0, "new": {"O": 1.0}}, "kept_back_bonds": {"to": "F", "length_Å": [1.82, 1.834], "ICOHP_eV": [-5.33, -4.96], "ICOBI": [0.41, 0.358]}}, {"atoms": "4 O, bonded to 1 H of the added atoms", "rise_Å": -0.02, "Bader_charge_e": [-1.72, -1.52], "change_of_Löwdin_charge_e": 0.11, "back_bonds_an_atom": {"before": 2.8, "kept": 2.0, "broken": 0.8}, "kept_back_bonds": {"to": "Al", "length_Å": [1.792, 1.833], "ICOHP_eV": [-6.03, -5.51], "ICOBI": [0.56, 0.49]}}, {"atoms": "1 lifted O, bonded to 2 H of the added atoms", "rise_Å": 2.09, "Bader_charge_e": [-1.69, -1.28], "change_of_Löwdin_charge_e": 0.25, "back_bonds_an_atom": {"before": 2.0, "kept": 0.0, "broken": 2.0, "new": {"Al": 1.0}}}], "broken_back_bonds_in_the_cell": 7}, "levels_eV": {"about": "The edges are the highest filled and lowest empty levels on the mesh, from the vacuum over the top face. The whole slab's are often states of its untreated back, so the upper half's take only levels with a third or more of their weight above about the starting slab's middle, and can jump by 1 eV or more as a level crosses that share. They are a thin slab's, which may be surface states, and aren't the bulk's ionisation energy or electron affinity.", "edges": {"r²SCAN+rVV10": {"before": {"whole_slab": [-8.77, -4.01], "upper_half": [-8.82, -3.23]}, "after": {"whole_slab": [-7.7, -2.9], "upper_half": [-7.88, -2.11]}}, "HSE06": {"before": {"whole_slab": [-9.63, -3.83], "upper_half": [-9.7, -3.15]}, "after": {"whole_slab": [-8.59, -2.74], "upper_half": [-8.77, -2.03]}}}, "rise_of_the_vacuum_level_over_the_held_atoms'_potential": {"r²SCAN+rVV10": -1.07, "RPBE": -1.01, "rev-vdW-DF2": -1.05, "HSE06": -1.05}}, "other_structures": {"others_that_r²SCAN+rVV10_relaxed_to_within_0.01_to_0.2_eV_a_cell": 1, "some_with_other_sites_or_bonds (which needn't be the next lowest)": [{"r²SCAN+rVV10_energy_above_this_one_eV_a_cell": 0.25, "added_atoms": "6 H bonded to 1 O; 3 F bonded to 2 Al, with at least one of those over 0.6 Å above it; 2 F bonded to 1 Al; 1 F bonded to 2 Al. Broken bonds of the surface's own: 7. New ones: 3."}, {"r²SCAN+rVV10_energy_above_this_one_eV_a_cell": 0.35, "added_atoms": "6 H bonded to 1 O; 3 F bonded to 1 Al; 3 F bonded to 2 Al, with at least one of those over 0.6 Å above it. Broken bonds of the surface's own: 6. New ones: 4."}, {"r²SCAN+rVV10_energy_above_this_one_eV_a_cell": 1.6, "added_atoms": "5 F bonded to 1 Al and 1 H; 3 H bonded to 1 O; 3 H bonded to 2 F; 1 F bonded to 3 Al. Broken bonds of the surface's own: 0. New ones: 1."}]}, "structure": {"about": "Relaxed in r²SCAN+rVV10, in Cartesian Å, and without its 35 deepest atoms.", "cell": [[10.363, 0.0, 0.0], [-0.074, 10.699, 0.0], [0.0, 0.0, 31.0]], "added": ["F 1.24 2.16 13.90", "H 7.91 6.08 13.76", "H 7.10 4.74 13.56", "F 7.14 3.09 13.07", "F 2.77 8.81 12.50", "F 2.07 0.78 11.92", "H 3.36 3.74 11.87", "H 3.52 7.14 11.67", "H 5.42 9.66 11.29", "F 3.11 9.91 10.38", "H 3.87 8.37 8.82", "F 6.36 2.36 8.72"], "others": ["F 9.16 1.63 13.37", "O 7.24 5.65 13.21", "F 4.58 3.38 12.80", "Al 0.49 1.21 12.78", "F 0.33 10.14 12.77", "Al 8.57 2.45 11.88", "F 8.97 6.79 11.86", "Al 5.87 2.91 11.74", "Al 1.68 9.69 11.49", "O 8.85 4.13 11.35", "Al 7.71 5.57 11.32", "F 0.77 8.11 11.28", "O 10.11 1.71 11.22", "O 7.17 1.76 11.08", "O 3.66 6.39 11.05", "O 6.16 4.56 11.02", "O 2.86 3.81 11.00", "O 6.55 7.05 10.80", "O 4.78 1.81 10.76", "O 6.10 9.86 10.65", "O 0.60 5.61 10.59", "Al 2.28 5.39 10.39", "Al 9.94 7.11 10.38", "Al 5.30 5.92 10.35", "Al 3.43 2.47 9.95", "O 0.70 10.26 9.93", "O 8.74 8.58 9.92", "Al 7.00 8.49 9.89", "Al 6.08 0.90 9.86", "Al 9.79 4.43 9.77", "Al 0.55 1.37 9.67", "F 0.74 3.23 9.54", "O 8.68 5.95 9.52", "O 2.31 1.40 9.20", "F 8.56 3.28 9.02", "Al 10.00 9.29 8.94", "O 0.42 7.64 8.79", "F 4.07 3.49 8.71", "O 2.56 5.71 8.68", "O 5.23 5.84 8.63", "Al 2.90 10.50 8.62", "O 7.35 0.22 8.59", "O 4.73 0.14 8.51", "O 3.06 8.62 8.36", "O 9.81 1.24 8.26", "O 6.28 8.37 8.20", "Al 8.03 1.84 8.11", "Al 1.98 7.25 8.04", "O 10.20 4.81 7.89", "Al 8.86 5.95 7.70", "Al 6.01 10.10 7.66", "Al 4.01 4.95 7.60", "O 9.97 9.60 7.25", "Al 5.88 6.84 7.18", "O 7.27 5.50 7.12", "O 1.94 10.63 6.96", "Al 0.95 4.02 6.78", "Al 0.23 0.58 6.74", "O 4.10 6.63 6.67", "O 2.73 4.05 6.62", "O 7.60 2.53 6.50", "O 9.01 7.10 6.36", "O 1.59 7.61 6.33", "O 0.80 2.33 6.24", "O 5.13 4.17 6.17", "Al 10.31 8.27 6.16", "Al 6.88 4.15 6.11", "O 5.97 10.43 5.97"]}, "run_times": ["r²SCAN+rVV10 relaxation of the starting surface in our DFT code, with other functionals' single points, 2 runs (103 atoms): 857 to 1,030 s each on 16 vCPUs (Intel Xeon).", "r²SCAN+rVV10 relaxations of a gas in our DFT code, with other functionals' single points, 3 runs (2 to 4 atoms): 85 to 1,851 s each on 8 vCPUs (AMD EPYC).", "relaxations with the treatment undone, on the learned potential PET-MAD-S (1.6): 36 s on 16 vCPUs (Intel Xeon 6975P-C).", "HSE06 single points in our DFT code, from r²SCAN+rVV10's states (103 atoms): 417 s on 32 vCPUs (Intel Xeon).", "basin hopping on the learned potentials PET-MAD-XS and PET-MAD-S (1.6), 4 runs (115 atoms): 2,709 to 3,635 s each on 16 vCPUs (AMD EPYC, Intel Xeon).", "random changes to structures, with no calculation, 2 runs: 9 to 12 s each on 4 vCPUs (AMD EPYC, Intel Xeon).", "relaxations with a learned potential, and not DFT, 3 runs (115 atoms): 4 to 36 s each on one shared H100.", "r²SCAN+rVV10 relaxations of a coverage's candidates in our DFT code, with other functionals' single points, 2 runs (115 atoms): 380 to 2,345 s each on 16 vCPUs (AMD EPYC, Intel Xeon).", "r²SCAN+rVV10 relaxations of the surfaces that products leave behind, in our DFT code, with other functionals' single points (111 atoms): 1,338 s on 16 vCPUs (Intel Xeon 6975P-C).", "HSE06 single points in our DFT code, from r²SCAN+rVV10's states (115 atoms): 79 s on one H100."]}